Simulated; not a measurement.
{"formula": "Cs2CaSn2S4", "space_group": "C2/m", "property": "band gap", "method": {"name": "HSE06, without phonons or spin–orbit coupling, but for the values that name the coupling", "program": "dft", "known_error": "In our tests on 150 semiconductors to which it gave 1 to 4 eV, HSE06 missed the measured gap by 0.3 eV on average, and was up to about 1 eV too narrow in ionic ones."}, "notes": ["The change that spin–orbit coupling makes to the gap is from HSE06 made self-consistent with it.", "Coordinates of k are in the reciprocal axes of the conventional cell."], "structure": {"cell": {"a": 18.223, "b": 3.964, "c": 8.429, "beta": 115.15}, "sites": [["Cs", "4i", 0.1231, 0, 0.6823], ["Ca", "2a", 0, 0, 0], ["Sn", "4i", 0.3286, 0, 0.6727], ["S", "4i", 0.1725, 0, 0.1265], ["S", "4i", 0.4771, 0, 0.7432]], "relaxed_in": "r²SCAN+rVV10", "starting_structure": "a calculated one from the Alexandria database"}, "values": {"band_gap_eV": 1.55, "gap_type": "indirect", "valence_top_at": "Γ", "conduction_bottom_at": "zone-boundary point k = (1, 0, −0.5)", "least_direct_gap_eV": 1.68, "least_direct_gap_at": "zone-boundary point k = (1, 0, −0.5)", "band_gap_with_spin_orbit_eV": 1.54, "least_direct_gap_with_spin_orbit_eV": 1.67}, "ground_state": {"method": "r²SCAN+rVV10", "program": "dft", "energy_above_hull_meV_per_atom": 26, "band_gap_eV": 1.24, "band_gap_with_spin_orbit_eV": 1.23, "magnetic_order": "none"}, "run_times": {"this_property": ["HSE06 single point with band energies, 2 runs (9 atoms): 5 s (15 k-points, bands at 1 k-point) and 24 s (80 k-points, bands at 3 k-points) on 16 vCPUs.", "HSE06+SOC single point with band energies (9 atoms, 15 k-points, bands at 1 k-point): 18 s on 16 vCPUs (AMD EPYC).", "Together these used 13 vCPU-minutes."]}}